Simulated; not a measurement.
{"formula": "SrBiMn2O6", "space_group": "I4mm", "property": "optical response and colour of a metal", "method": {"name": "r²SCAN+U (U = 1.7 eV on Mn)", "program": "dft", "known_error": "In our tests on 21 metals, its reflectance near 633 nm missed the measured one by 4 percentage points in the median, but by 19 to 28 in copper, TiN and AuAl₂, and in an earlier test by 38 in VN."}, "notes": ["The spectrum is that of independent particles, without local fields or spin–orbit coupling. The free electrons' damping isn't calculated, but taken as 0.1 eV. The transitions between bands are smeared by 0.1 eV, and their lifetimes, which would smooth peaks and dips, are left out.", "A reflectance is a flat surface's at normal incidence, and the colour is that of its mirror reflection in daylight. They and ε are means over polarisations. The film is free-standing and has that mean ε, and the sunlight is AM1.5G. The sphere is far smaller than the wavelength, and a value for a range is a mean over photon energy. The dip is the lowest clear local minimum from 390 to 750 nm, and its place is only rough.", "These are the figures of the magnetic order that is given, and can change much with that order. The plasma energy and colour can be far off if the moments are false.", "The lowest plasmon is taken as the first energy at which ε₁ rises through zero with an ε₂ under 2, or under 5 if that zero is sharp. The strongest peak of energy loss can lie far higher. Over 8 eV ε₁ often grazes zero, so the plasmon can be many eV wide, and another zero could have counted. Its energy hasn't been tested against measurement.", "The remaining notes are on the crystal's structure and ground state.", "r²SCAN+U can choose the wrong magnetic order, or give one to a crystal that really has none."], "caution": "The crystal's structure or ground state is in some doubt; see the notes after the results.", "structure": {"cell": {"a": 5.478, "c": 7.802}, "sites": [["Sr", "2a", 0, 0, 0], ["Bi", "2a", 0, 0, 0.4554], ["Mn", "4b", 0, 0.5, 0.2566], ["O", "4b", 0, 0.5, 0.0129], ["O", "8c", 0.238, 0.238, 0.2738]], "relaxed_in": "r²SCAN+U (U = 1.7 eV on Mn)", "starting_structure": "a calculated one from the Materials Project"}, "values": {"unscreened_plasma_energy_of_free_electrons_eV": 3.39, "least_unscreened_plasma_energy_over_polarisations_eV": 3.3, "polarisation_of_plasmon_and_onset": "none, as they are those of the mean ε", "lowest_plasmon_eV": 11.02, "interband_onset_eV": null, "reflectance_percent": {"450 nm": 12, "550 nm": 11, "633 nm": 22, "650 nm": 22}, "permittivity_at_633_nm": {"ε1": 1.6, "ε2": 3.8}, "dip_in_reflectance": {"wavelength_nm": 520, "reflectance_percent": 9}, "interband_ε2": {"0.5 eV": 3.4, "0.75 eV": 3.3, "1 eV": 3.1, "1.25 eV": 3.0, "1.5 eV": 3.1, "2 eV": 3.5, "3 eV": 1.1, "5 eV": 8.2}, "colour_CIELAB": {"L*": 43, "a*": 18, "b*": 5, "C*": 19}, "sunlight_absorbed_by_an_opaque_piece_percent": 70, "daylight_through_a_10_nm_film_percent": 79, "width_of_hyperbolic_range_eV": 0.0, "absorption_of_a_small_sphere_in_water_um2_per_um3": {"400 to 700 nm": 12, "700 to 1350 nm": 20}, "mean_interband_ε2_from_800_to_2500_nm": 3.1}, "ground_state": {"method": "r²SCAN+U", "program": "dft", "energy_above_hull_meV_per_atom": 18, "magnetic_order": "ferromagnetic"}, "notes_on_the_results": {"notes": ["The free electrons' plasma energy is 3.39 eV (3.3 across c and 3.6 along c). The mean ε₁ first rises through zero at 1.34 eV, but with an ε₂ of 3.4 that is too damped to count as a plasmon. With such a loss a zero counts only if its width is under a fifth of its energy, and this one's width is 0.70 eV. The lowest zero that is sharp, or has little loss, is the plasmon at 11.02 eV.", "Up to 8 eV, the mean ε₂ of the transitions between bands has local peaks of 3.9 at 1.8 eV and 9.7 at 4.8 eV. It is already over 1 at 0.3 eV, the lowest energy that is looked at, so no onset is given. A clear window, in which it stays under 1 just above the plasmon, is looked for only where the plasmon lies under 5 eV.", "At 633 nm, depending on the polarisation, it reflects 19% across c and 28% along c, a contrast of 9 points.", "Between 0.5 and 5 eV, a small sphere of it in water absorbs with its most prominent peak at 1.10 eV, where its cross-section for each volume is 28 μm² per μm³ and ε is −2.3 + 3.6i for the polarisation that absorbs most. By 5 eV that cross-section has risen further, to 39. The sphere's plasmon needs ε₁ near −3.5 and a small ε₂.", "From 1.31 eV to 1.41 eV, ε₁ is negative for one polarisation and positive for another, and that is the widest of several such stretches. But to count as hyperbolic it has to be larger in size than ε₂ in both, and no such range is 0.05 eV wide. Within that stretch it comes nearest at 1.36 eV, where ε is 0.54 + 3.1i across c and −0.58 + 3.9i along c.", "The remaining notes are on the crystal's structure and ground state.", "Another structure of this formula, one from the Materials Project in space group Cm, lies 7 meV per atom below the crystal.", "The crystal comes out as a metal with its U, which suits insulators: a U favours moments, and an order of charges or orbitals that would open a gap can be missed."]}, "run_times": {"this_property": ["r²SCAN+U single point with independent-particle optics (10 atoms, 9×9×9 k-mesh, 104 bands, k·p interpolation between the k-points, spin-polarised): 3.4 min on 4 vCPUs (AMD EPYC)."]}}